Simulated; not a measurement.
{"formula": "BaZnSnF6", "space_group": "P3", "property": "Mössbauer parameters", "of": {"nucleus": "119Sn"}, "method": {"name": "r²SCAN", "program": "dft", "known_error": "In our tests its isomer shifts missed 27 measured ones by 0.12 mm/s on average, and its splittings were typically a quarter off, and too large for tin(II)."}, "notes": ["The parameters are for atoms at rest. Velocities are for the γ ray of 23.87 keV. The splitting has the sign of eQVzz, for the excited level's tabulated quadrupole moment Q of −132 mb (Stone, IAEA, INDC(NDS)-0833, 2021).", "The isomer shift is against CaSnO₃ or SnO₂, from the density at the nucleus by a straight line that is fitted to the measured shifts of 27 sites. How well it ranks similar crystals hasn't been tested.", "Spin–orbit coupling is left out, which can move the gradients at and beside Sn. In our tests it moved some heavy elements' by next to nothing, and Bi's in Bi₂Se₃ by over half.", "The remaining notes are on the crystal's structure and ground state.", "The gap of a halide in r²SCAN is typically 25 to 35% too narrow, by our tests."], "values": {"sites": {"Sn": {"isomer_shift_mm_per_s": 3.94, "quadrupole_splitting_mm_per_s": 1.31, "Vzz_1e21_V_per_m2": -15.8, "asymmetry": 0, "Vzz_axis": "along c"}}}, "structure": {"cell": {"a": 5.852, "c": 4.541}, "sites": [["Ba", "1a", 0, 0, 0], ["Zn", "1b", "1/3", "2/3", 0.3567], ["Sn", "1c", "2/3", "1/3", 0.4383], ["F", "3d", 0.1032, 0.7852, 0.5371], ["F", "3d", 0.4678, 0.0173, 0.1078]], "relaxed_in": "r²SCAN", "starting_structure": "a calculated one from the Alexandria database"}, "ground_state": {"method": "r²SCAN", "program": "dft", "energy_above_hull_meV_per_atom": 48, "magnetic_order": "none"}, "notes_on_the_results": {"notes": ["By Löwdin's projections, Sn's valence shell holds 1.76 s and 1.05 p electrons, of which the p orbital along the axis of Vzz holds 0.44 electrons, and the two across it 0.31 each on average. These counts move charge from anions to cations, so they compare only between sites with like neighbours, and to about 0.03 electron. In our tests an imbalance of under 0.2 electron followed the gradient poorly. In a few test crystals an s electron was worth about +3.6 mm/s of shift, and a p electron −0.4."]}, "run_times": {"this_property": ["r²SCAN single point with electric field gradients (9 atoms, 324 k-points): 17 s on 4 vCPUs (AMD EPYC).", "r²SCAN single point (9 atoms, 324 k-points): 20 s on 4 vCPUs (AMD EPYC).", "Together these used 2.5 vCPU-minutes."]}}